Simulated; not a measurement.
{"series": "Guests making the same hops into vacancies of amorphous Ta₄₀W₃₅Si₂₅, in which only the guest changes", "guest": "Ag", "host": "amorphous Ta₄₀W₃₅Si₂₅", "what": "One Ag atom on a site of Ta or W, hopping into a vacancy of that site's element beside it. A real glass needn't diffuse by vacancies, which can close up, above all when it's warm.", "method": "Plane-wave PAW DFT in our DFT code, in neutral cells at the host's own lattice, with a Gaussian smearing of 0.1 eV and no vibrational terms. r²SCAN relaxed the atoms to about 0.025 eV/Å, and ran climbing-image elastic bands to 0.06, at the one k-point (¼, ¼, ¼) and without the program's default test that a top has only one unstable direction. Its energies are single points with a search for lower electronic states, on a shifted 2×2×2 mesh, with a smooth cutoff centred on 510 eV, and are extrapolated to no smearing. PBEsol and RPBE have the same structures, scaled to the host's volume in that functional, with no relaxation or search of their own, so a very low barrier can come out negative. They start from r²SCAN's state, or for a foreign guest from V to Ni afresh, with a moment on it.", "search": "The learned potential PET-MAD-S 1.6 tried 24 random vacancies, each with up to three of its nearest like atoms. 22 stayed open at both ends of a hop with a barrier, and each took its easiest such hop. r²SCAN ran 12 of them for the host's own atom, and these are among those that it confirmed. So they aren't a fair sample of all its sites, and probably favour that atom over a guest. A guest starts from that atom's band. The potential also relaxed three bowed paths for it, and r²SCAN ran the lowest that went another way, if that was about as low. Other neighbours' hops, and the vacancy's way back round the guest, weren't tried.", "definitions": "The substitution energy is that of exchanging a host atom for the guest, with both elements as reservoirs. It and the binding count from any lower state to which the host relaxed once its atom was put back (host_settled_by_eV). A vacancy's formation energy is against its own element too. The binding is positive where the guest makes the vacancy cheaper to form. The barrier is the path's top over its start. The activation over the host's own atom is the guest's barrier, less that atom's on the same hop and less the binding. An element's reference is its crystal, relaxed in each functional: face-centred cubic Ag; body-centred cubic Ta; body-centred cubic W. A rate is (kT/h) exp(−barrier/kT), with that prefactor assumed, for a guest that is already at the start. It ignores the hop back, and so is no rate of diffusion. Neighbours lie within 0.45 Å of the sum of the two covalent radii. Charges and volumes are Bader's, and are null where the program warned of unstable basins at or beside the guest, and for Be, whose charges proved erratic. Moments are Hirshfeld's, and in a host that is otherwise no magnet a small one on the cell alone may be an artefact. atoms_near lists those within 3.6 Å of the guest, by their x, y and z from it in Å. band is at the one k-point, and gives each image's distance of the guest from its start in Å, and its energy in eV. Of the other bands, an unfinished one was usually stopped as too high, so its top is no saddle, and one to no well ends under 0.05 eV below its top. band's_warnings are the program's own codes. estimated_change_at_a_relaxed_volume_eV comes from the pressures and the bulk modulus, and isn't included in any value.", "lab_check": "This sort of host hasn't been checked. In metallic glasses, changes between guests in the main method's mean activation over the host's own atom missed those in measured activation energies of diffusion by 105% of their size.", "known_errors": "Sites differ, and one guest's barriers in one host scatter by a median 60% of their mean. A missed path leaves a barrier too high. Twice as many bowed paths from another seed moved 48 barriers by a mean of 0.000 eV (0.0% of their mean size). Going from the one k-point to the mesh moved 1309 barriers of voids and vacancies by a mean of 0.05 eV (5% of their mean size), and a 3×3×3 mesh then moved 16 voids' barriers by a mean of 0.02 eV (1% of their mean size). VASP's r²SCAN, on the same structures, differed from 23 barriers by a mean of 0.005 eV (0.5% of their mean size). The test of a top's order left 13 voids' barriers unchanged, 12 of them in metallic glasses. Three more, in trial cells of nitrides, gave no comparison, as the repeat found a lower start. No larger cell was tried.", "the_host": {"cells": "3 periodic cells with no surface, chosen from four or five for a low energy and no strong Bragg peak, though so small a cell can be partly ordered or demixed. Learned potentials quenched them from the melt (NEP89, under 1 GPa, at about 4 and 60 K/ps). The learned PET-MAD-S 1.6 annealed each briefly and kept whichever of 570 or more local disturbances, swaps of unlike atoms among them, lowered it, and r²SCAN relaxed it to about zero stress. Such a glass can still settle further, and a deposited film can be more porous, less pure or crystalline.", "atoms_in_a_cell": {"Si": 25, "Ta": 40, "W": 35}, "in_r²SCAN_without_spin": {"density_g_cm3": 14.7, "one_cell's_rough_bulk_modulus_GPa": 240, "states_at_the_Fermi_level_per_eV_and_atom": 0.52, "mean_Bader_charges_e": {"Si": -0.92, "Ta": 0.78, "W": -0.23}}}, "over_the_hops": {"on_Ta_sites": {"substitution_energy_eV": {"count": 2, "mean": {"PBEsol": 1.62, "RPBE": 1.72}, "r²SCAN's_range": [1.4, 2.39], "r²SCAN's_standard_error": 0.5, "methods'_agreement_beyond_0.05_eV": {"on_each_member's_sign": {"agree": 2, "disagree": 0}, "on_each_pair's_order": {"agree": 1, "disagree": 0}}}, "binding_to_the_vacancy_eV": {"count": 1, "mean": {"r²SCAN": 0.27, "PBEsol": 0.25, "RPBE": 0.29}, "methods'_agreement_beyond_0.05_eV": {"on_each_member's_sign": {"agree": 1, "disagree": 0}}}, "barrier_eV": {"count": 1, "mean": {"r²SCAN": 0.34, "PBEsol": 0.35, "RPBE": 0.3}, "methods'_agreement_beyond_0.05_eV": {"on_each_member's_sign": {"agree": 1, "disagree": 0}}}, "activation_over_the_host's_own_atom_eV": {"count": 1, "mean": {"r²SCAN": -0.4, "PBEsol": -0.3, "RPBE": -0.41}, "methods'_agreement_beyond_0.05_eV": {"on_each_member's_sign": {"agree": 1, "disagree": 0}}}}, "on_W_sites": {"substitution_energy_eV": {"count": 2, "mean": {"r²SCAN": 1.15, "PBEsol": 0.97, "RPBE": 1.11}, "r²SCAN's_range": [1.03, 1.28], "r²SCAN's_standard_error": 0.13, "methods'_agreement_beyond_0.05_eV": {"on_each_member's_sign": {"agree": 2, "disagree": 0}, "on_each_pair's_order": {"agree": 1, "disagree": 0}}}, "binding_to_the_vacancy_eV": {"count": 1, "mean": {"r²SCAN": 0.19, "PBEsol": 0.2, "RPBE": 0.16}, "methods'_agreement_beyond_0.05_eV": {"on_each_member's_sign": {"agree": 1, "disagree": 0}}}, "barrier_eV": {"count": 1, "mean": {"PBEsol": 1.95, "RPBE": 1.69}, "methods'_agreement_beyond_0.05_eV": {"on_each_member's_sign": {"agree": 1, "disagree": 0}}}, "activation_over_the_host's_own_atom_eV": {"count": 1, "mean": {"PBEsol": -0.98}, "methods'_agreement_beyond_0.05_eV": {"on_each_member's_sign": {"agree": 1, "disagree": 0}}}}}, "hops": [{"hop": 1, "cell": 1, "between_sites_of": "Ta", "barrier_eV": {"r²SCAN": 0.34, "PBEsol": 0.35, "RPBE": 0.3}, "end_over_start_eV": {"r²SCAN": -0.4, "PBEsol": -0.4, "RPBE": -0.41}, "substitution_energy_eV": {"r²SCAN": 1.4, "PBEsol": 1.16, "RPBE": 1.3}, "binding_to_the_vacancy_eV": {"r²SCAN": 0.27, "PBEsol": 0.25, "RPBE": 0.29}, "activation_over_the_host's_own_atom_eV": {"r²SCAN": -0.4, "PBEsol": -0.3, "RPBE": -0.41}, "barrier_of_the_host's_own_atom_eV": {"r²SCAN": 0.47, "PBEsol": 0.41, "RPBE": 0.42}, "vacancy's_formation_energy_with_no_guest_eV": {"r²SCAN": 3.08, "PBEsol": 3.1, "RPBE": 2.87}, "log10_of_the_hop's_rate_per_s": {"100 °C": {"r²SCAN": 8.2, "PBEsol": 8.1, "RPBE": 8.8, "spread": 0.7}, "400 °C": {"r²SCAN": 10.6, "PBEsol": 10.5, "RPBE": 10.9, "spread": 0.4}}, "in_r²SCAN": {"with_no_vacancy": {"distance_from_the_site_Å": 0.2, "neighbours": {"Si": {"count": 3, "shortest_Å": 2.43, "mean_Å": 2.67}, "Ta": {"count": 5, "shortest_Å": 2.84, "mean_Å": 2.95}, "W": {"count": 4, "shortest_Å": 2.85, "mean_Å": 3.0}}, "charge_e": -0.57, "volume_Å³": 16.9, "moment_μB": 0.0}, "at_the_start": {"neighbours": {"Si": {"count": 3, "shortest_Å": 2.52, "mean_Å": 2.64}, "Ta": {"count": 4, "shortest_Å": 2.9, "mean_Å": 3.01}, "W": {"count": 3, "shortest_Å": 2.85, "mean_Å": 2.89}}, "charge_e": -0.39, "volume_Å³": 17.9, "moment_μB": 0.0, "atoms_near": "Si -1.80 0.80 1.58; Si 2.56 0.23 -0.40; Si -1.20 0.53 -2.46; W 1.14 1.40 -2.21; W -2.79 -0.03 -0.66; Ta 1.68 -2.36 0.19; Ta -1.86 -2.12 0.77; W 1.65 2.45 0.22; Si 0.28 -1.76 2.44; Ta -1.15 2.75 -0.67; Ta 2.29 0.04 2.17; W -0.07 0.65 3.54"}, "at_the_top": {"neighbours": {"Si": {"count": 3, "shortest_Å": 2.57, "mean_Å": 2.71}, "Ta": {"count": 3, "shortest_Å": 2.78, "mean_Å": 3.04}, "W": {"count": 2, "shortest_Å": 2.76, "mean_Å": 2.78}}, "charge_e": -0.28, "volume_Å³": 18.6, "moment_μB": 0.0, "atoms_near": "Si -1.25 1.33 -1.82; Si 2.51 0.79 0.39; W 1.18 2.04 -1.45; Ta 1.79 -1.82 1.09; W -2.74 0.57 0.07; Ta -1.84 -1.57 1.54; Si -0.27 -2.86 -0.24; Si -1.64 1.34 2.26; Si 0.30 -1.10 3.20; Ta -1.07 3.31 0.08"}, "moving_most_across_the_top": "the guest", "at_the_end": {"neighbours": {"Si": {"count": 2, "shortest_Å": 2.58, "mean_Å": 2.59}, "Ta": {"count": 5, "shortest_Å": 3.06, "mean_Å": 3.22}, "W": {"count": 5, "shortest_Å": 2.9, "mean_Å": 3.07}}, "charge_e": -0.3, "volume_Å³": 18.6, "moment_μB": 0.0}, "jump_Å": 2.37, "neighbours_left_behind": 5, "other_atoms_that_moved_over_1_Å": [], "band": [[0.0, 0.0], [0.4, 0.15], [1.0, 0.33], [1.4, 0.2], [1.7, -0.01], [2.0, -0.27], [2.4, -0.38]], "moved_with_spin": false, "rise_in_the_cell's_pressure_from_start_to_top_GPa": 0.01, "estimated_change_at_a_relaxed_volume_eV": {"barrier": 0.0}}}, {"hop": 2, "cell": 1, "between_sites_of": "W", "no_barrier": "From both sites the guest relaxed to within 1 Å of one place, so it makes no hop between them.", "no_binding": "The guest's places with and without the vacancy are 2.2 Å apart, so the difference between two sites would count as binding.", "doubts": ["At the start, the guest lies over 1 Å from its place in the hop of the host's own atom."], "substitution_energy_eV": {"r²SCAN": 1.28, "PBEsol": 1.09, "RPBE": 1.22}, "barrier_of_the_host's_own_atom_eV": {"r²SCAN": 0.33, "PBEsol": 0.24, "RPBE": 0.26}, "vacancy's_formation_energy_with_no_guest_eV": {"r²SCAN": 2.27, "PBEsol": 2.39, "RPBE": 2.11}, "in_r²SCAN": {"with_no_vacancy": {"distance_from_the_site_Å": 0.1, "neighbours": {"Si": {"count": 3, "shortest_Å": 2.32, "mean_Å": 2.57}, "Ta": {"count": 6, "shortest_Å": 2.69, "mean_Å": 3.08}, "W": {"count": 4, "shortest_Å": 2.78, "mean_Å": 3.08}}, "charge_e": -0.65, "volume_Å³": 17.1, "moment_μB": 0.0}, "at_the_start": {"neighbours": {"Si": {"count": 2, "shortest_Å": 2.86, "mean_Å": 2.93}, "Ta": {"count": 6, "shortest_Å": 2.81, "mean_Å": 3.02}, "W": {"count": 3, "shortest_Å": 2.84, "mean_Å": 2.85}}, "charge_e": -0.55, "volume_Å³": 18.5, "moment_μB": 0.0, "atoms_near": "Ta -0.32 1.64 2.26; Ta -0.97 -0.79 -2.52; W 2.04 1.85 0.70; W 1.89 -0.12 -2.12; Si -0.83 -2.71 0.40; W -1.18 -0.96 2.45; Ta -2.75 -1.16 -0.17; Si -2.21 1.49 -1.36; Ta 1.76 -2.52 -0.28; Ta 1.97 -0.36 2.40; Ta 0.27 2.35 -2.25; Si -0.01 3.47 0.18"}}}, {"hop": 3, "cell": 2, "between_sites_of": "W", "end_over_start_eV": {"r²SCAN": 0.5, "PBEsol": 0.57, "RPBE": 0.49}, "substitution_energy_eV": {"r²SCAN": 1.03, "PBEsol": 0.86, "RPBE": 1.0}, "binding_to_the_vacancy_eV": {"r²SCAN": 0.19, "PBEsol": 0.2, "RPBE": 0.16}, "activation_over_the_host's_own_atom_eV": {"PBEsol": -0.98}, "barrier_of_the_host's_own_atom_eV": {"r²SCAN": 2.77, "PBEsol": 2.74, "RPBE": 2.59}, "vacancy's_formation_energy_with_no_guest_eV": {"r²SCAN": 1.08, "PBEsol": 1.14, "RPBE": 1.03}, "log10_of_the_hop's_rate_per_s": {"100 °C": {"r²SCAN": -12.8, "PBEsol": -13.5, "RPBE": -10.0, "spread": 3.5}, "400 °C": {"r²SCAN": -1.1, "PBEsol": -1.5, "RPBE": 0.5, "spread": 2.0}}, "in_r²SCAN": {"with_no_vacancy": {"distance_from_the_site_Å": 0.1, "neighbours": {"Si": {"count": 2, "shortest_Å": 2.62, "mean_Å": 2.74}, "Ta": {"count": 6, "shortest_Å": 2.69, "mean_Å": 2.92}, "W": {"count": 4, "shortest_Å": 2.71, "mean_Å": 2.86}}, "charge_e": -0.71, "volume_Å³": 17.0, "moment_μB": 0.0}, "at_the_start": {"neighbours": {"Si": {"count": 2, "shortest_Å": 2.48, "mean_Å": 2.64}, "Ta": {"count": 6, "shortest_Å": 2.72, "mean_Å": 2.9}, "W": {"count": 3, "shortest_Å": 2.71, "mean_Å": 2.83}}, "charge_e": -0.85, "volume_Å³": 17.8, "moment_μB": 0.0, "atoms_near": "Si -0.66 -2.39 -0.02; W 1.85 0.72 1.83; Ta -1.66 0.23 -2.13; Si 2.71 0.48 -0.60; W -1.91 2.04 0.35; Ta -2.49 -0.83 1.15; Ta 2.03 -2.01 0.46; Ta 0.51 2.58 -1.23; Ta 1.28 -0.06 -2.62; W -0.64 1.01 2.73; Ta 0.00 -1.82 2.50; Si 0.42 2.96 1.31"}, "at_the_top": {"neighbours": {"Si": {"count": 2, "shortest_Å": 2.36, "mean_Å": 2.66}, "Ta": {"count": 6, "shortest_Å": 2.66, "mean_Å": 2.99}, "W": {"count": 1, "shortest_Å": 3.22, "mean_Å": 3.22}}, "charge_e": -0.61, "volume_Å³": 19.4, "moment_μB": 0.0, "atoms_near": "Si -1.01 -1.59 1.43; Ta -1.87 1.52 -1.13; Ta 1.25 1.34 -1.93; Ta 2.00 -0.98 1.56; Si 2.53 1.50 0.30; Ta 0.23 -3.13 -0.61; W 2.06 -1.47 -1.99; Ta -2.55 0.34 2.10; Ta -3.02 -1.49 -0.31; W 1.57 1.72 2.68"}, "moving_most_across_the_top": "the guest", "at_the_end": {"neighbours": {"Si": {"count": 2, "shortest_Å": 2.44, "mean_Å": 2.46}, "Ta": {"count": 6, "shortest_Å": 2.73, "mean_Å": 2.9}, "W": {"count": 2, "shortest_Å": 2.71, "mean_Å": 2.93}}, "charge_e": -0.93, "volume_Å³": 18.4, "moment_μB": 0.0}, "jump_Å": 2.97, "neighbours_left_behind": 7, "other_atoms_that_moved_over_1_Å": [], "band": [[0.0, 0.0], [0.2, 0.21], [0.5, 0.68], [1.0, 1.51], [1.5, 1.96], [2.0, 1.6], [2.4, 1.09], [2.7, 0.73], [2.9, 0.6], [3.0, 0.48]], "moved_with_spin": false, "rise_in_the_cell's_pressure_from_start_to_top_GPa": 0.73, "estimated_change_at_a_relaxed_volume_eV": {"barrier": 0.04}}}, {"hop": 4, "cell": 3, "between_sites_of": "Ta", "no_barrier": "From both sites the guest relaxed to within 1 Å of one place, so it makes no hop between them.", "no_binding": "The guest's places with and without the vacancy are 2.4 Å apart, so the difference between two sites would count as binding.", "doubts": ["At the start, the guest lies over 1 Å from its place in the hop of the host's own atom."], "substitution_energy_eV": {"r²SCAN": 2.39, "PBEsol": 2.07, "RPBE": 2.15}, "barrier_of_the_host's_own_atom_eV": {"r²SCAN": 1.41, "PBEsol": 1.34, "RPBE": 1.25}, "vacancy's_formation_energy_with_no_guest_eV": {"r²SCAN": 2.66, "PBEsol": 2.61, "RPBE": 2.42}, "in_r²SCAN": {"with_no_vacancy": {"distance_from_the_site_Å": 0.1, "neighbours": {"Si": {"count": 4, "shortest_Å": 2.6, "mean_Å": 2.65}, "Ta": {"count": 5, "shortest_Å": 2.74, "mean_Å": 3.1}, "W": {"count": 5, "shortest_Å": 2.87, "mean_Å": 3.02}}, "charge_e": -0.34, "volume_Å³": 15.7, "moment_μB": 0.0}, "at_the_start": {"neighbours": {"Si": {"count": 3, "shortest_Å": 2.46, "mean_Å": 2.64}, "Ta": {"count": 1, "shortest_Å": 3.42, "mean_Å": 3.42}, "W": {"count": 9, "shortest_Å": 2.81, "mean_Å": 3.05}}, "charge_e": -0.29, "volume_Å³": 17.5, "moment_μB": 0.0}}}], "run_times": ["r²SCAN relaxations and elastic bands in our DFT code, for a hop into a vacancy, 6 runs (99 atoms): 23 to 45 s each on one H100.", "searches for lower electronic states, and single points in r²SCAN, PBEsol and RPBE, in our DFT code, 6 runs (99 to 100 atoms): 38 to 137 s each on one H200.", "a search for paths on the learned potential PET-MAD-S 1.6, 4 runs (99 atoms): 61 to 840 s each on 4 vCPUs (AMD EPYC).", "searches for lower electronic states, and single points in r²SCAN, PBEsol and RPBE, in our DFT code, 9 runs (99 to 100 atoms): 44 to 135 s each on one H100.", "r²SCAN relaxations in our DFT code, of a guest on the host's site, 4 runs (100 atoms): 205 to 741 s each on 8 vCPUs (AMD EPYC, Intel Xeon).", "r²SCAN relaxations and elastic bands in our DFT code, for a hop into a vacancy, 2 runs (99 atoms): 36 to 38 s each on one H200.", "r²SCAN relaxation of an element's crystal in our DFT code, 3 runs (1 atoms): 8 to 11 s each on 8 vCPUs (AMD EPYC).", "PBEsol relaxation of an element's crystal in our DFT code, 3 runs (1 atoms): 6 to 8 s each on 8 vCPUs (AMD EPYC).", "RPBE relaxation of an element's crystal in our DFT code, 3 runs (1 atoms): 7 to 9 s each on 8 vCPUs (AMD EPYC)."]}